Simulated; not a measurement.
{"material": "amorphous SiO₂/largely crystalline HfO₂ with an oxide layer of 75% Gd and 25% Li", "family": "dipole layers between amorphous silica and largely crystalline hafnia", "design": {"dopant": "Gd", "codopant": "Li", "share": 25}, "added_cations_1e14_per_cm2": {"Gd": 5.44, "Li": 1.81}, "method": "Learned potentials made this structure. NEP89 quenched the two films, and PET-MAD relaxed them, and then, with every mass set to 25 u, melted the middle of the stack at 5000 K, held it at 3200 K for 4.5 ps, cooled it to 1400 K in 9 ps and then to 100 K, and relaxed it. r²SCAN in VASP at 420 eV (PAW, Γ point, dipole correction) then relaxed it for up to 12 steps, towards 0.12 eV/Å. Atoms tagged 0 stayed where the potentials put them, and those tagged 2 moved as one body. A threshold shift is the vacuum step of a blank, which is the same stack with a layer of HfO₂, less this stack's. The learned potential is poor for open 4f shells, so it melted Y in place of Gd, and only the DFT relaxation tells the two apart. There Gd is trivalent, with its 4f electrons held in the core, so their levels are left out of the gap. Our DFT code has no PAW file of Eu, Gd or Yb with 4f in the core, so VASP calculated these cells. The undoped ones are our DFT code's.", "check_against_measurements": "This method missed its check: for six elements, differences between mean shifts were 0.32 V off, where 0.25 was allowed and predicting no change gives 0.44. That supports a large change's direction, and not its size. The other quantities are unchecked. Measured with Gd alone, in other stacks: about −0.35 V from a cap of unknown dose, though +0.11 V without the gate's silicon overlayer (Caraveo-Frescas et al., Applied Physics Letters, 2012). No measured shift was compared for Li.", "limits": "There is no silicon channel, gate metal or fixed charge, and the layer was put at the interface by hand. The potentials have no explicit long-range electrostatics. PET-MAD's energies favour large dipoles more than r²SCAN's do, so it probably exaggerates differences between layers. The slab's free faces can set its gap. The melt's height is fixed by an assumed volume for each oxide, which the added thickness mostly repeats.", "note": "This is one small glass. Its step scatters from glass to glass by 0.6 to 1.2 V, depending on the layer, so only the mean of many is a prediction. A state's shares are of its weight inside VASP's PAW spheres, and another division would give other shares.", "zero_of_the_shifts": "The blank only adds HfO₂ to HfO₂, which should shift nothing, yet its vacuum step lies 0.26 ± 0.05 V from that of the stack with no layer, for an unknown cause. So the zero of these shifts is unsure by about that much, and those from the blank were mostly more negative than the measured ones.", "threshold_shift_of_all_cells_V": {"mean": -0.629, "standard_error": 0.085, "cells": 126, "mean_from_the_stack_with_no_layer": -0.366}, "r2SCAN": {"vacuum_step_hafnia_less_silica_eV": -1.026, "slab_gap_eV": 4.087, "highest_filled_state_shares": {"O": 0.89, "Si": 0.0, "Hf": 0.05, "Gd": 0.06, "Li": 0.01}, "lowest_empty_state_shares": {"O": 0.14, "Si": 0.0, "Hf": 0.86, "Gd": 0.0, "Li": 0.0}, "threshold_shift_V": -0.145, "largest_force_left_eV_per_angstrom": 0.319, "dopants": {"Gd": {"effective_coordination_number": 5.42, "oxygen_bond_angstrom": 2.296, "share_of_its_oxygens_on_Si": 0.46, "share_of_its_oxygens_on_Hf": 0.58}, "Li": {"effective_coordination_number": 3.95, "oxygen_bond_angstrom": 2.049, "share_of_its_oxygens_on_Si": 0.44, "share_of_its_oxygens_on_Hf": 0.56}}, "Si_O_Si_bridges": 43, "oxygens_on_one_Si": 10, "O_O_bonds": 0}, "structure_from_the_learned_potentials": {"cell_angstrom": [10.5, 10.5, 29.0], "elements": "O O O O O Si Si O O O O O O O Si O O Si O O O Si Si Si Si O O Si O O O Si O Si O O O O O O O Si O O O Si O Si O O Si Si O O Si O Si O O Si Si O O O Si O Si O O Si O Si Hf Hf Hf Hf Hf O O O O Hf O O Hf O Hf Hf Hf O O O O Hf O Hf O O O O O O O O O O O O O O O Hf Hf O Hf O Hf O O O Hf O Hf O O O O Hf O Hf O Hf Hf Hf O O O O O O O O O Hf O Gd O O Li Gd O Gd O O Li O Gd O Gd O Gd O", "tags": "111011110011111000011110100010110000011011011000010000010010110001100001212121212122212122111222111222212211211212212212111122111111212212212211111111111111111111", "positions_angstrom": [[3.754, 3.391, 14.943], [2.468, 7.7, 10.635], [2.009, 4.578, 10.257], [6.349, 4.383, 5.902], [6.97, 9.04, 9.401], [4.946, 0.766, 13.258], [1.604, 4.687, 11.851], [8.032, 1.133, 11.236], [3.03, 7.819, 6.254], [0.044, 4.913, 8.632], [10.314, 0.308, 10.138], [5.838, 1.957, 13.818], [9.928, 10.262, 12.699], [7.685, 8.155, 12.061], [3.764, 0.717, 11.138], [4.617, 9.996, 6.423], [5.6, 1.878, 5.908], [1.66, 4.864, 8.689], [2.139, 3.711, 7.656], [10.471, 4.789, 12.108], [2.312, 5.976, 12.497], [7.738, 2.676, 10.815], [2.48, 8.898, 9.574], [7.954, 4.515, 6.166], [7.861, 8.101, 10.477], [3.749, 8.804, 8.603], [10.024, 2.492, 7.588], [2.183, 3.877, 6.036], [6.332, 2.902, 10.126], [4.959, 3.397, 7.982], [1.311, 8.387, 12.924], [9.422, 3.666, 12.698], [3.728, 3.622, 5.606], [8.817, 10.15, 6.302], [9.662, 0.844, 5.571], [1.021, 2.878, 5.44], [1.15, 9.013, 8.601], [7.903, 3.734, 12.037], [7.057, 6.746, 9.817], [2.187, 6.271, 8.094], [1.478, 1.863, 14.797], [2.239, 3.168, 14.344], [5.723, 0.973, 8.381], [9.433, 8.381, 10.023], [5.226, 0.119, 11.708], [6.803, 7.678, 8.453], [1.872, 5.429, 5.627], [10.202, 9.527, 9.085], [5.679, 7.827, 7.284], [3.344, 1.061, 12.712], [5.149, 3.364, 6.354], [10.038, 2.383, 5.96], [9.385, 9.998, 7.804], [8.171, 4.303, 7.782], [5.798, 0.552, 6.799], [3.97, 1.94, 10.104], [9.48, 3.697, 8.53], [8.848, 3.365, 5.42], [10.109, 2.245, 12.236], [4.233, 8.568, 7.089], [2.54, 7.564, 12.281], [9.01, 3.07, 9.894], [7.244, 10.468, 6.419], [8.555, 5.945, 5.65], [9.135, 7.288, 6.369], [2.161, 3.45, 12.721], [5.226, 2.307, 9.138], [8.223, 7.359, 7.728], [0.26, 7.228, 6.547], [1.817, 6.752, 6.582], [8.934, 8.699, 5.568], [9.62, 0.816, 11.548], [0.999, 1.328, 23.144], [4.696, 4.802, 19.418], [3.594, 3.079, 22.059], [10.49, 8.114, 19.481], [8.842, 6.578, 22.036], [6.098, 3.322, 19.211], [2.477, 4.827, 21.763], [3.5, 4.969, 17.855], [7.722, 4.829, 21.751], [4.954, 1.491, 19.407], [4.964, 3.083, 23.532], [7.406, 10.073, 23.569], [6.258, 1.327, 23.155], [4.153, 10.023, 19.775], [3.594, 6.58, 22.056], [8.196, 10.059, 17.908], [8.84, 10.078, 22.035], [2.151, 3.076, 23.58], [1.068, 6.502, 20.02], [8.978, 6.641, 19.803], [9.378, 8.276, 17.648], [6.259, 4.828, 23.152], [10.209, 3.078, 23.511], [1.003, 4.826, 23.146], [0.409, 6.074, 17.568], [7.019, 8.543, 18.68], [6.776, 0.958, 18.611], [5.004, 1.335, 21.574], [5.004, 8.329, 21.572], [7.408, 6.579, 23.567], [2.149, 6.579, 23.572], [6.124, 6.181, 18.78], [7.723, 8.328, 21.748], [10.251, 1.332, 21.554], [1.595, 0.499, 18.899], [8.992, 3.044, 19.981], [10.252, 8.332, 21.556], [7.754, 5.989, 16.063], [10.226, 6.76, 14.941], [6.26, 8.326, 23.151], [7.894, 6.653, 17.954], [7.407, 3.08, 23.569], [1.003, 8.33, 23.143], [7.334, 10.169, 16.193], [3.592, 10.082, 22.055], [4.963, 10.082, 23.527], [10.356, 9.324, 15.176], [2.148, 10.079, 23.576], [5.175, 8.139, 19.346], [4.358, 8.498, 17.571], [7.812, 2.867, 18.294], [9.408, 10.014, 19.817], [10.21, 6.58, 23.51], [4.963, 6.58, 23.532], [3.739, 3.028, 19.971], [3.31, 5.149, 15.935], [1.547, 8.443, 18.21], [0.735, 7.901, 16.295], [6.927, 3.062, 16.427], [10.447, 4.958, 19.383], [8.84, 3.079, 22.036], [0.066, 1.542, 19.446], [2.476, 1.331, 21.761], [10.251, 4.827, 21.558], [0.914, 3.297, 19.044], [2.478, 8.332, 21.762], [5.002, 4.833, 21.573], [1.51, 4.421, 15.145], [10.207, 10.084, 23.509], [7.722, 1.328, 21.757], [8.784, 4.671, 18.01], [2.898, 10.006, 17.817], [2.486, 6.964, 15.73], [6.693, 4.493, 14.862], [4.912, 10.175, 14.448], [2.69, 10.233, 10.49], [2.358, 6.606, 18.653], [9.976, 4.911, 15.928], [9.262, 1.414, 17.865], [9.612, 8.205, 13.433], [2.417, 9.557, 15.892], [5.0, 5.959, 15.22], [5.62, 8.652, 12.114], [3.875, 6.652, 19.952], [4.239, 8.153, 15.218], [4.213, 1.098, 17.558], [1.349, 10.435, 14.069], [3.942, 8.036, 12.929], [5.859, 1.153, 15.987], [8.976, 3.922, 14.226]]}, "structure_after_r2SCAN": {"cell_angstrom": [10.5, 10.5, 29.0], "elements": "O O O O O Si Si O O O O O O O Si O O Si O O O Si Si Si Si O O Si O O O Si O Si O O O O O O O Si O O O Si O Si O O Si Si O O Si O Si O O Si Si O O O Si O Si O O Si O Si Hf Hf Hf Hf Hf O O O O Hf O O Hf O Hf Hf Hf O O O O Hf O Hf O O O O O O O O O O O O O O O Hf Hf O Hf O Hf O O O Hf O Hf O O O O Hf O Hf O Hf Hf Hf O O O O O O O O O Hf O Gd O O Li Gd O Gd O O Li O Gd O Gd O Gd O", "tags": "111011110011111000011110100010110000011011011000010000010010110001100001212121212122212122111222111222212211211212212212111122111111212212212211111111111111111111", "positions_angstrom": [[4.012, 3.128, 14.662], [2.367, 7.653, 10.591], [2.113, 4.56, 10.194], [6.349, 4.383, 5.902], [6.97, 9.051, 9.377], [5.29, 0.666, 13.046], [1.759, 4.626, 11.784], [8.106, 1.085, 11.25], [3.03, 7.819, 6.254], [0.044, 4.913, 8.632], [10.377, 0.264, 10.15], [6.206, 1.833, 13.634], [9.964, 10.263, 12.79], [7.645, 8.245, 12.069], [3.857, 0.687, 11.076], [4.617, 9.996, 6.423], [5.6, 1.878, 5.908], [1.66, 4.864, 8.689], [2.139, 3.711, 7.656], [10.63, 4.708, 12.027], [2.462, 5.903, 12.454], [7.773, 2.615, 10.824], [2.468, 8.879, 9.575], [7.954, 4.515, 6.166], [7.86, 8.131, 10.491], [3.749, 8.804, 8.603], [10.024, 2.492, 7.588], [2.183, 3.877, 6.036], [6.346, 2.853, 10.173], [4.959, 3.397, 7.982], [1.156, 8.243, 12.897], [9.621, 3.559, 12.571], [3.728, 3.622, 5.606], [8.817, 10.15, 6.302], [9.662, 0.844, 5.571], [1.021, 2.878, 5.44], [1.15, 9.013, 8.601], [8.015, 3.667, 12.06], [7.043, 6.766, 9.832], [2.187, 6.271, 8.094], [1.62, 1.734, 14.573], [2.475, 2.972, 14.108], [5.723, 0.973, 8.381], [9.413, 8.388, 9.992], [5.388, 0.118, 11.45], [6.803, 7.678, 8.453], [1.872, 5.429, 5.627], [10.202, 9.527, 9.085], [5.679, 7.827, 7.284], [3.64, 0.989, 12.707], [5.149, 3.364, 6.354], [10.038, 2.383, 5.96], [9.385, 9.998, 7.804], [8.171, 4.303, 7.782], [5.798, 0.552, 6.799], [3.953, 1.939, 10.063], [9.48, 3.697, 8.53], [8.848, 3.365, 5.42], [10.286, 2.183, 12.046], [4.233, 8.568, 7.089], [2.421, 7.513, 12.242], [9.001, 3.058, 9.88], [7.244, 10.468, 6.419], [8.555, 5.945, 5.65], [9.135, 7.288, 6.369], [2.367, 3.314, 12.498], [5.238, 2.311, 9.141], [8.223, 7.359, 7.728], [0.26, 7.228, 6.547], [1.817, 6.752, 6.582], [8.934, 8.699, 5.568], [9.699, 0.737, 11.562], [1.492, 1.026, 22.796], [5.195, 4.498, 19.097], [4.086, 2.776, 21.711], [10.988, 7.763, 19.195], [9.334, 6.276, 21.688], [6.6, 2.998, 18.858], [2.97, 4.525, 21.415], [4.051, 4.699, 17.518], [8.215, 4.527, 21.403], [5.481, 1.209, 19.068], [5.457, 2.78, 23.184], [7.899, 9.77, 23.221], [6.751, 1.024, 22.807], [4.648, 9.737, 19.457], [4.087, 6.278, 21.708], [8.796, 9.722, 17.54], [9.332, 9.776, 21.687], [2.643, 2.774, 23.232], [1.559, 6.19, 19.761], [9.458, 6.319, 19.517], [9.848, 7.92, 17.416], [6.751, 4.526, 22.804], [10.701, 2.776, 23.163], [1.496, 4.523, 22.798], [0.924, 5.832, 17.349], [7.488, 8.293, 18.32], [7.266, 0.624, 18.074], [5.496, 1.032, 21.226], [5.497, 8.026, 21.224], [7.9, 6.276, 23.219], [2.642, 6.276, 23.225], [6.605, 5.915, 18.575], [8.216, 8.025, 21.4], [10.743, 1.029, 21.206], [2.084, 0.252, 18.593], [9.45, 2.719, 19.641], [10.744, 8.03, 21.208], [8.042, 5.765, 15.841], [10.437, 6.778, 14.867], [6.753, 8.023, 22.803], [8.321, 6.38, 17.697], [7.899, 2.777, 23.221], [1.495, 8.027, 22.795], [8.017, 9.604, 15.696], [4.085, 9.779, 21.707], [5.455, 9.779, 23.179], [10.806, 9.361, 15.39], [2.641, 9.776, 23.228], [5.659, 7.83, 19.035], [4.842, 8.216, 17.277], [8.313, 2.569, 17.93], [9.88, 9.721, 19.45], [10.702, 6.277, 23.162], [5.456, 6.278, 23.184], [4.264, 2.714, 19.626], [3.687, 4.902, 15.628], [2.05, 8.193, 17.976], [1.208, 7.704, 16.1], [7.38, 2.714, 16.117], [10.927, 4.662, 19.078], [9.333, 2.777, 21.688], [0.531, 1.257, 19.107], [2.968, 1.028, 21.413], [10.744, 4.524, 21.21], [1.378, 3.003, 18.736], [2.971, 8.03, 21.414], [5.494, 4.531, 21.225], [1.85, 4.286, 14.894], [10.7, 9.782, 23.161], [8.215, 1.025, 21.41], [9.244, 4.393, 17.705], [3.398, 9.741, 17.572], [2.884, 6.724, 15.476], [6.979, 4.094, 14.487], [5.472, 9.923, 14.067], [2.734, 10.189, 10.536], [2.834, 6.29, 18.351], [10.317, 4.798, 15.65], [9.743, 1.114, 17.514], [9.315, 8.486, 13.954], [2.94, 9.34, 15.646], [5.328, 5.668, 14.821], [5.604, 8.679, 12.007], [4.349, 6.346, 19.622], [4.655, 7.893, 14.931], [4.715, 0.804, 17.254], [1.697, 10.235, 13.925], [3.824, 8.138, 12.802], [6.454, 0.708, 15.758], [9.258, 3.64, 14.124]]}, "run_times": ["melt and quench of 2 cells with the learned potential PET-MAD, 64 runs (162 atoms): 2,185 to 7,418 s each on 4 vCPUs (AMD EPYC, Intel Xeon).", "r²SCAN relaxation in VASP, 126 runs (162 atoms): 1,263 to 5,955 s each on 16 vCPUs (AMD EPYC, Intel Xeon).", "HSE06 single point in VASP, 4 runs (162 atoms): 1,555 to 2,656 s each on 16 vCPUs (AMD EPYC)."]}